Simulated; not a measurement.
{"formula": "AgIn3Sb2Te2", "space_group": "P-4m2", "property": "piezoelectric response", "method": {"name": "r²SCAN+rVV10, from the Berry phases and stresses of strained cells, the Born charges and the vibrations at Γ, at 0 K, with the response to a field in r²SCAN", "program": "dft", "known_error": "In our tests of r²SCAN on three crystals like wurtzite, d₃₃ was 2 to 20% from the measured one, and a soft crystal's coefficients, or those whose electrons' and atoms' parts largely cancel, can be much further off."}, "notes": ["The values leave out spin–orbit coupling.", "The remaining notes are on the crystal's structure and ground state.", "r²SCAN+rVV10 puts Cu's and Ag's filled d levels too high, so such a compound's gap is typically 0.6 to 1.1 eV too narrow, and can close."], "caution": "Some of these results are doubtful; see the notes after them.", "structure": {"cell": {"a": 4.579, "c": 13.01}, "sites": [["Ag", "1a", 0, 0, 0], ["In", "1d", 0, 0, 0.5], ["In", "2f", 0.5, 0.5, 0.2485], ["Sb", "2g", 0, 0.5, 0.374], ["Te", "2g", 0, 0.5, 0.8799]], "relaxed_in": "r²SCAN+rVV10", "starting_structure": "a calculated one, made by putting other elements into a structure from the Materials Project or the Crystallography Open Database and relaxing it with the learned potential PET-OMat"}, "values": {"largest_longitudinal_e_C_per_m2": null, "largest_longitudinal_d_pC_per_N": null, "largest_shear_d_pC_per_N": null, "size_of_hydrostatic_d_pC_per_N": null, "largest_longitudinal_g_mV_m_per_N": null, "largest_thickness_coupling_k2_percent": null, "largest_shear_thickness_coupling_k2_percent": null, "largest_clamped_film_e31f_C_per_m2": null, "largest_harvesting_figure_GPa": null, "e_C_per_m2": null, "d_pC_per_N": null}, "ground_state": {"method": "r²SCAN+rVV10", "program": "dft", "energy_above_hull_meV_per_atom": 12, "magnetic_order": "none"}, "notes_on_the_results": {"notes": ["No reliable coefficients were found. A strained cell's Berry phase couldn't be found, as happens where a gap nearly closes.", "Its numbers would have been too unsure to count in any case. In r²SCAN+rVV10 the gap is only 0.10 eV, which is too small for us to rely on the response to a field."]}, "run_times": {"this_property": ["r²SCAN+rVV10 finite-difference Γ-point phonons with their ground state (8 atoms, 128 k-points): 2.2 min on 16 vCPUs (AMD EPYC).", "r²SCAN DFPT permittivity and Born charges with their ground state (8 atoms, 128 k-points, 2,160-point k-mesh for the field's response in a reduced basis): 16 min on 32 vCPUs (AMD EPYC).", "r²SCAN DFPT permittivity and Born charges with their ground state (8 atoms, 588 k-points, 6,760-point k-mesh for the field's response in a reduced basis): 11 min on 16 vCPUs (Intel Xeon).", "r²SCAN+rVV10 single point with Berry-phase polarisation (8 atoms, 400 k-points): 62 s on 4 vCPUs (AMD EPYC).", "r²SCAN+rVV10 single point with Berry-phase polarisation, 2 runs (8 atoms, 400 k-points): 57 to 75 s each on 16 vCPUs (AMD EPYC).", "r²SCAN+rVV10 single point with Berry-phase polarisation, stopped by an error, 2 runs (8 atoms, 400 k-points): 38 to 61 s each on 16 vCPUs.", "Together these used 13 vCPU-hours."]}}